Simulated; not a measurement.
{"formula": "BaCr2(P2O7)2", "space_group": "P-1", "property": "surface energy and band edges", "of": {"face": "(0 0 1)", "termination": "O, with PO at 1.38 Å beneath it as cut"}, "method": {"name": "r²SCAN+U (U = 1 eV on Cr) on a slab, with HSE06 for the band edges that are marked so", "program": "dft", "known_error": "Magnets with a gap are untested, and on ten faces of other crystals ionisation energies were on average 0.8 eV too low in r²SCAN and 0.4 eV off in HSE06, and up to 1.7 and 1.1 too low. No slab in those tests had a U."}, "notes": ["The slab was started in the crystal's magnetic order, and no other was tried at the face.", "The band edges are the crystal's own, and leave out the face's states in the gap.", "The moments are sizes, for each element's outermost atoms, however deep those lie. Each is within a sphere whose radius is about 0.4 of its atom's shortest bond, so a change in that bond at the face changes the value by that alone.", "The cut isn't flat, but goes round some atoms.", "The cut breaks 5.4 Cr–O (1.95 Å) bonds per nm², for the two new faces together.", "With a U, the d or f electrons at a face may have several states, and no other was sought.", "The slab is bare and stoichiometric. A learned potential (PET-OMat) chose its cut and starting positions, from which r²SCAN+U relaxed it, with its middle held. A reconstruction may have been missed.", "The remaining notes are on the crystal's structure and ground state.", "In our tests on oxides, the gap in r²SCAN with a U missed measured ones by 0.5 eV on average, and was about as often too wide as too narrow.", "r²SCAN+U can choose the wrong magnetic order, or give one to a crystal that really has none."], "values": {"surface_energy_J_per_m2": 0.81, "ionisation_energy_eV": 9.12, "electron_affinity_eV": 5.54, "ionisation_energy_hse06_eV": 10.17, "electron_affinity_hse06_eV": 5.01, "gap_at_face_eV": 2.11, "filled_surface_states_above_valence_top_eV": 0.41, "empty_surface_states_below_conduction_bottom_eV": 1.06, "tensile_surface_stress_averaged_over_directions_N_per_m": 0.9, "outer_atoms_move_out_from_slab_middle_A": {"O": 0.02}, "moment_within_spheres_of_topmost_atoms_μB": {"Cr": 2.39}, "their_moment_within_spheres_in_the_crystal_μB": {"Cr": 2.42}}, "structure": {"cell": {"a": 6.151, "b": 6.2, "c": 7.812, "alpha": 96.53, "beta": 101.63, "gamma": 105.53}, "sites": [["Ba", "1a", 0, 0, 0], ["Cr", "2i", 0.3746, 0.6916, 0.2263], ["P", "2i", 0.181, 0.4619, 0.805], ["P", "2i", 0.4822, 0.2471, 0.3355], ["O", "2i", 0.0685, 0.684, 0.2703], ["O", "2i", 0.2138, 0.6395, 0.9675], ["O", "2i", 0.2574, 0.6019, 0.6559], ["O", "2i", 0.3156, 0.3649, 0.2386], ["O", "2i", 0.3297, 0.3028, 0.8398], ["O", "2i", 0.4314, 0.0193, 0.2155], ["O", "2i", 0.4664, 0.2329, 0.5226]], "relaxed_in": "r²SCAN+U (U = 1 eV on Cr)", "starting_structure": "a calculated one from the Materials Project", "slab": {"atoms": 84, "thickness_A": 30.1, "surface_cell": {"a": 6.15, "b": 6.2, "gamma": 105.5}}}, "ground_state": {"method": "r²SCAN+U", "program": "dft", "energy_above_hull_meV_per_atom": 0, "magnetic_order": "antiferromagnetic"}, "run_times": {"this_property": ["The learned potential PET-OMat, first guess at the structure, which DFT may not use (42 atoms): 11 s on 4 vCPUs (AMD EPYC).", "The learned potential PET-OMat, screening and relaxations of candidate slabs, 5 runs: from 10 s (at most 96 atoms) to 21 min (at most 200 atoms, 10 faces) on 16 vCPUs (AMD EPYC), summing to 39 min.", "r²SCAN+U relaxation in a fixed cell, 6 runs (spin-polarised, cell with vacuum): from 2.0 min (126 atoms, 3 k-points, 7 steps) to 5.2 min (126 atoms, 6 k-points, 8 steps) on 16 vCPUs (AMD EPYC), summing to 17 min.", "r²SCAN+U single point, 12 runs (spin-polarised): from 20 s (42 atoms, 4 k-points, cell with vacuum) to 5.1 min (168 atoms, 8 k-points, cell with vacuum) on 16 vCPUs (AMD EPYC), summing to 20 min.", "r²SCAN+U single point with band energies, 5 runs (spin-polarised): from 10 s (42 atoms, 9 k-points, bands at 1 k-point) to 9.6 min (168 atoms, 8 k-points, bands at 17 k-points, cell with vacuum) on 16 vCPUs (AMD EPYC), summing to 22 min.", "HSE06 single point with band energies (42 atoms, 9 k-points, bands at 1 k-point, spin-polarised): 52 s on 16 vCPUs (AMD EPYC).", "HSE06 single point (42 atoms, 4 k-points, spin-polarised, cell with vacuum): 17 min on 16 vCPUs (AMD EPYC).", "HSE06 single point, 2 runs (2 k-points, spin-polarised, cell with vacuum): 21 min (84 atoms) and 92 min (126 atoms) on 32 vCPUs.", "Together these used 92 vCPU-hours.", "These runs were for 3 cuts of its faces together."]}}